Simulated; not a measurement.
{"formula": "Y2MgCo", "space_group": "P4/mmm", "property": "relaxed structure and formation energy", "method": {"name": "r²SCAN", "program": "dft", "known_error": "On magnetic metals in our tests, it missed measured formation enthalpies by 0.08 eV per atom and volumes by 2% on average. Its competing phases and elements may have used any of our builds. Put on one zero, their energies agreed within 0.13 meV per atom in nine of ten, but about one magnetic run in fifty ended in another state."}, "notes": ["A learned potential took the relaxation's first steps, and DFT finished it. No distortion of lower symmetry was looked for, except any that an order of spins or orbitals brings, so the crystal may be unstable against one.", "The hull is built from a list of measured and predicted phases of these elements, in the same method. Most of those were relaxed by a learned potential and then loosely by DFT, which in a few left the potential's cell as it was.", "In our tests the cohesive energies of 22 transition metals missed by 0.4 eV per atom on average, and a compound carries its elements' errors in proportion.", "The states at the Fermi level are averaged over about 0.1 eV.", "The formation energy is relative to hcp Y (ferromagnetic in r²SCAN, unlike the real metal; the moments lower that metal by about 40 meV per Y atom), hcp Mg and ferromagnetic fcc Co (lower in r²SCAN than its usual form).", "Our list of phases has no other structure of this formula, so none was compared.", "r²SCAN puts the magnetic metals Cr, Fe and Co too low in energy beside many of their compounds, so one that has been made can seem unstable, most of all where that element is among its competing phases. In our tests, the formation energies of CoSb, Co₂P, Zr₂Co, HfCo₂, FeGe, FeSi and Cr₃Si lay about 0.1 to 0.2 eV per atom above measured ones, but those of Pt's alloys with Cr or Fe (CrPt₃, FePt, FePt₃ and Fe₃Pt) lay about as far below.", "r²SCAN can give a metal moments that are too large, or that the real one lacks, and can choose the wrong order."], "values": {"formation_energy_eV_per_atom": -0.144, "energy_above_hull_meV_per_atom": 0, "cohesive_energy_eV_per_atom": 3.81, "band_gap_eV": 0.0, "states_at_fermi_level_per_eV_per_atom": 0.36, "unenhanced_sommerfeld_coefficient_mJ_per_K2_per_mol_of_atoms": 0.85, "density_g_per_cm3": 4.52, "volume_Å3_per_atom": 23.97, "magnetic_order": "ferromagnetic", "kind_of_order_is_decided_in_this_method": true, "net_moment_μB_per_formula_unit": 1.03, "dimensions_of_bonding": 3, "is_polar": false, "nearest_neighbours_Å": {"Y–Co": 2.93, "Y–Mg": 3.42}, "neighbours": {"Y": "4 Co at 2.93 Å, 5 Y (1 at 3.26 and 4 at 3.45 Å) and 4 Mg at 3.42 Å", "Mg": "8 Y at 3.42 Å and 4 Mg at 3.45 Å [cuboctahedron]", "Co": "8 Y at 2.93 Å [cube]"}, "shortest_distances_of_other_pairs_Å": {"Co–Co": 3.45}, "lowest_mixture_of_other_formulas": [{"formula": "YCo", "space_group": "R-3m", "share_of_atoms": 0.5, "formation_energy_eV_per_atom": -0.116, "structure_is_from": "the Materials Project"}, {"formula": "YMg", "space_group": "Pm-3m", "share_of_atoms": 0.5, "formation_energy_eV_per_atom": -0.112, "structure_is_from": "the Materials Project"}], "energy_above_that_mixture_meV_per_atom": -30}, "structure": {"cell": {"a": 3.45, "c": 8.055}, "sites": [["Y", "2g", 0, 0, 0.2976], ["Mg", "1c", 0.5, 0.5, 0], ["Co", "1d", 0.5, 0.5, 0.5]], "relaxed_in": "r²SCAN", "before_relaxation": {"source": "a calculated one from the Alexandria database", "space_group": "P4/mmm", "cell": {"a": 3.421, "c": 8.058}, "sites": [["Y", "2g", 0, 0, 0.298], ["Mg", "1c", 0.5, 0.5, 0], ["Co", "1d", 0.5, 0.5, 0.5]]}}, "run_times": {"relaxation_and_ground_state": ["The learned potential PET-OMat, first guess at the structure, which DFT may not use (4 atoms): 11 s on 4 vCPUs (AMD EPYC).", "r²SCAN single point, 9 runs: from 6 s (4 atoms, 486 k-points, light settings) to 25 s (8 atoms, 256 k-points, spin-polarised, light settings) on 4 vCPUs (AMD EPYC), summing to 2.1 min.", "r²SCAN single point, 4 runs (spin-polarised): from 9 s (16 atoms, 128 k-points, light settings) to 47 s (16 atoms, 784 k-points) on 16 vCPUs (AMD EPYC), summing to 83 s.", "r²SCAN relaxation (4 atoms, 384 k-points, spin-polarised, 5 steps): 20 s on 4 vCPUs (AMD EPYC).", "r²SCAN relaxation, 4 runs (spin-polarised): from 12 s (8 atoms, 256 k-points, 5 steps) to 29 s (4 atoms, 3,136 k-points, 5 steps) on 16 vCPUs (AMD EPYC), summing to 82 s.", "r²SCAN single point with band energies (4 atoms, 3,136 k-points, bands at 234 k-points, spin-polarised): 18 s on 16 vCPUs (AMD EPYC).", "Together these used 59 vCPU-minutes."]}}